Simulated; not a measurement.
{"formula": "Rb2Pd(NO2)2Cl2", "space_group": "Cmce", "property": "effective masses", "method": {"name": "r²SCAN without spin–orbit coupling or phonons, as the bare bands' conductivity masses, averaged over each edge's carriers at 300 K", "program": "The DFT code and BoltzTraP2 26.3.1"}, "notes": ["A carrier's mass is the harmonic mean over directions.", "The distance to the next band is the least at one k-point, among the states within 0.1 eV of the edge.", "Coordinates of k are in the reciprocal axes of the conventional cell.", "The remaining notes are on the crystal's structure and ground state.", "In our tests on compounds of Rh, Ir, Pd, Pt or Au with oxygen or a halogen, the gap in r²SCAN was typically 30 to 50% narrower than HSE06's, which may itself be too wide."], "caution": "Some of these results are doubtful; see the notes after them.", "structure": {"cell": {"a": 15.186, "b": 7.646, "c": 7.745}, "sites": [["Rb", "8d", 0.3632, 0, 0], ["Pd", "4a", 0, 0, 0], ["N", "8d", 0.1332, 0, 0], ["Cl", "8f", 0, 0.2146, 0.2151], ["O", "16g", 0.1741, 0.104, 0.9075]], "relaxed_in": "r²SCAN", "starting_structure": "a measured one from the Crystallography Open Database"}, "values": {"electron_mass_mₑ": 2.5, "electron_masses_by_direction_mₑ": {"along c": 2.1, "along b": 2.3, "along a": 3.7}, "electron_density_of_states_mass_mₑ": 6.5, "effective_density_of_conduction_states_at_300_K_per_cm3": 4.1e+20, "conduction_bottom_at": "near k = (0, 0.33, 0)", "distance_to_the_next_conduction_band_eV": 0.0, "hole_mass_mₑ": 3.3, "hole_masses_by_direction_mₑ": {"along c": 2.4, "along b": 2.4, "along a": 12}, "hole_density_of_states_mass_mₑ": 5.7, "effective_density_of_valence_states_at_300_K_per_cm3": 3.4e+20, "valence_top_at": "zone-boundary point k = (1, 0, 0)", "distance_to_the_next_valence_band_eV": 0.57}, "ground_state": {"method": "r²SCAN", "program": "dft", "energy_above_hull_meV_per_atom": 48, "magnetic_order": "none"}, "notes_on_the_results": {"on_the_method": {"known_error": "We have no test on bands as narrow as its holes', whose masses depend strongly on the functional, and whose real carriers often hop as small polarons."}}, "run_times": {"this_property": ["r²SCAN single point with band energies, 6 runs (22 atoms, 3×3×3 k-mesh): from 10 s (bands at 36 k-points) to 30 s (bands at 320 k-points) on 16 vCPUs (AMD EPYC), summing to 2.4 min.", "r²SCAN single point with band energies (22 atoms, 3×3×3 k-mesh, bands at 1 k-point): 12 s on 4 vCPUs (AMD EPYC).", "BoltzTraP2, band interpolation and Boltzmann transport (22 atoms, 6 bands, 725 irreducible k-points): 16 s on 4 vCPUs (AMD EPYC).", "Together these used 40 vCPU-minutes."]}}